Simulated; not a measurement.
{"formula": "LiPaS3", "space_group": "C2/m", "property": "effective masses", "method": {"name": "r²SCAN+rVV10 without spin–orbit coupling or phonons, as the bare bands' conductivity masses, averaged over each edge's carriers at 300 K", "program": "The DFT code and BoltzTraP2 26.3.1"}, "notes": ["A carrier's mass is the harmonic mean over directions.", "The distance to the next band is the least at one k-point, among the states within 0.1 eV of the edge.", "In reality an actinide's 5f bands are much changed by spin–orbit coupling and by correlation, which are left out, so the figures for any edge that is made of them are only a rough guide.", "Coordinates of k are in the reciprocal axes of the conventional cell.", "The remaining notes are on the crystal's structure and ground state.", "Few compounds of Pa have been made, so a missing competing phase is likelier than usual.", "The gap in r²SCAN+rVV10 is typically 20 to 30% too narrow, by our tests.", "With spin–orbit coupling a gap in r²SCAN+rVV10 is usually too narrow, so it needn't be nearer the real one than the gap without."], "caution": "Some of these results are doubtful; see the notes after them.", "structure": {"cell": {"a": 6.739, "b": 12.101, "c": 6.301, "beta": 109.51}, "sites": [["Li", "4g", 0, 0.1563, 0], ["Pa", "4h", 0, 0.3376, 0.5], ["S", "4i", 0.2716, 0, 0.2572], ["S", "8j", 0.2431, 0.3119, 0.2518]], "relaxed_in": "r²SCAN+rVV10", "starting_structure": "a calculated one from the Alexandria database"}, "values": {"electron_mass_mₑ": 13, "electron_masses_by_direction_mₑ": {"at 2° from a": 10, "along b": 13, "at 2° from the normal to the ab plane": 16}, "electron_density_of_states_mass_mₑ": 16, "effective_density_of_conduction_states_at_300_K_per_cm3": 1.6e+21, "conduction_bottom_at": "zone-boundary point k = (0, 0, 0.5)", "distance_to_the_next_conduction_band_eV": 0.0, "hole_mass_mₑ": 1.7, "hole_masses_by_direction_mₑ": {"along b": 1.3, "at 11° from the normal to the bc plane": 1.6, "at 11° from c": 2.6}, "hole_density_of_states_mass_mₑ": 2.4, "effective_density_of_valence_states_at_300_K_per_cm3": 9.3e+19, "valence_top_at": "near k = (0.07, 0, 0.33)", "distance_to_the_next_valence_band_eV": 0.13}, "ground_state": {"method": "r²SCAN+rVV10", "program": "dft", "energy_above_hull_meV_per_atom": 44, "magnetic_order": "none"}, "notes_on_the_results": {"notes": ["The conduction band comes within 0.02 eV of its bottom at a point near k = (0.07, 0, 0.33) too.", "HSE06 puts the conduction bottom near k = (0.33, 0, −0.33), so the electrons' masses may differ from these."], "on_the_method": {"known_error": "We have no test on bands as narrow as its electrons', whose masses depend strongly on the functional, and whose real carriers often hop as small polarons."}}, "run_times": {"this_property": ["r²SCAN+rVV10 single point with band energies, 5 runs (10 atoms, 36 k-points): from 5 s (bands at 152 k-points) to 25 s (bands at 280 k-points) on 16 vCPUs, summing to 68 s.", "r²SCAN+rVV10 single point with band energies (10 atoms, 36 k-points, bands at 2 k-points): 12 s on 4 vCPUs (Intel Xeon).", "BoltzTraP2, band interpolation and Boltzmann transport (10 atoms, 13 bands, 476 irreducible k-points): 10 s on 4 vCPUs (Intel Xeon).", "Together these used 20 vCPU-minutes."]}}